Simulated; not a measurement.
{"material": "amorphous Si₉₃Ca₇ oxide", "family": "silicate glasses and oxynitrides", "design": {"base": "Si", "second": "Ca", "second_percent": 7, "third": null, "third_percent": 0, "fourth": null, "fourth_percent": 0, "nitrogen": 0}, "nominal_atomic_percent": {"Ca": 2.39, "O": 65.87, "Si": 31.74}, "method": "One cell of this glass, which learned potentials quenched from the melt and DFT then relaxed. One cell's values scatter about the glass's. Springs kept the hot anions from pairing. So fast a quench leaves more disorder than a real glass has, and the composition may really crystallise or unmix. VASP then calculated the cells in r²SCAN+rVV10 at one k-point, without spin. A cell counts as relaxed if no force is over 0.15 eV/Å. A learned potential proposes how the ions follow a strain or a field, and directions in which it slides are pinned. That can leave one cell's modulus a fifth too high. The moduli are Voigt's averages, an upper bound. Neighbours are counted within 1.32 times the cation's usual distance to its three nearest anions, and their means are over the cations. The mean bond length averages each kind of bond's median. The formation energy is from the elements' crystals and molecules, whose runs had their own cutoff and k-meshes, with no correction. The electrons' responses are plain r²SCAN's. The spectrum is of independent electrons on a finer mesh, with the empty bands raised by HSE06's shift. Tauc's line is fitted where α is 30,000 to 200,000 per cm, and no gap is given where it ends well below the cells' lowest transitions. The index is at 633 nm, from ε∞ in a finite field, with that spectrum's dispersion.", "check_against_measurements": {"summary": "Against measurements on dense films and bulk glasses of oxides and oxynitrides, this method's mean error, and its root-mean-square error in a change, were: density 1% low and 5% (45 cases); Young's modulus 18% low and 21% (29 cases); index 1% high and 3% (34 cases); dielectric constant κ 3% low and 37% (76 cases); Tauc gap 13% low and 23% (31 cases, and 1 with no value). Over amorphous materials of all sorts, they were 1% high and 2% for 50 bond lengths, and 1% high and 13% for 53 coordination numbers. No formation energy or thermal conductivity was compared.", "properties": {"density": {"bar": "met", "least_change_taken_as_resolved": "12%"}, "Young's modulus": {"bar": "missed, with an error in a change of 21% (23% among films), against a bar of 11% and 64% for predicting no change", "least_change_taken_as_resolved": "26%"}, "refractive index": {"bar": "missed, with an error in a change of 4.1% among films, against a bar of 3.5% and 19% for predicting no change", "least_change_taken_as_resolved": "7%"}, "dielectric constant κ": {"bar": "missed, with an error in a change of 37% (45% among films), against a bar of 15% and 90% for predicting no change", "least_change_taken_as_resolved": "57%"}, "Tauc gap": {"bar": "missed, with an error in a change of 23%, against a bar of 9% and 39% for predicting no change", "least_change_taken_as_resolved": "26%"}, "mean bond length": {"bar": "missed, with an error in a change of 2.7% among films, against a bar of 2% and 22% for predicting no change", "least_change_taken_as_resolved": "4%"}, "mean coordination number": {"bar": "missed, with an error in a change of 13% (15% among films), against a bar of 10% and 69% for predicting no change", "least_change_taken_as_resolved": "17%"}}}, "atoms_in_the_cell": {"Ca": 3, "O": 65, "Si": 31}, "density_g_per_cm3": 2.343, "youngs_modulus_gpa": 71.128, "mean_coordination": 4.088, "mean_bond_length_angstrom": 1.707, "formation_energy_ev_per_atom": -3.017, "static_dielectric_constant": 4.853, "refractive_index": 1.498, "tauc_gap_ev": 6.906, "bulk_modulus_gpa": 35.789, "shear_modulus_gpa": 30.429, "electronic_dielectric_constant": 2.219, "hse06_gap_between_levels_at_gamma_ev": 5.694, "failures": [], "structure_from_the_learned_potential": {"cubic_cell_side_angstrom": 11.363, "positions_angstrom": {"Ca": [[8.949, 1.255, 3.706], [5.973, 0.289, 0.662], [8.534, 7.297, 9.461]], "O": [[8.142, 11.053, 7.431], [11.017, 7.382, 6.325], [7.207, 0.293, 2.592], [9.426, 3.439, 7.445], [10.721, 8.265, 10.327], [7.388, 4.147, 4.535], [3.156, 6.232, 6.244], [5.625, 9.556, 3.327], [0.196, 2.058, 6.816], [3.582, 5.042, 3.85], [9.037, 6.184, 5.209], [3.879, 10.079, 5.195], [4.188, 0.411, 1.674], [2.775, 5.491, 1.387], [6.629, 8.101, 9.244], [9.758, 3.905, 3.801], [8.388, 5.893, 2.738], [4.025, 7.626, 4.138], [7.501, 10.658, 4.954], [4.594, 3.715, 8.18], [0.465, 10.776, 10.012], [3.039, 9.612, 2.743], [7.207, 2.904, 8.721], [1.535, 9.273, 6.002], [2.689, 3.447, 9.949], [7.652, 0.713, 9.986], [8.574, 5.178, 9.273], [3.143, 10.529, 7.71], [1.8, 0.605, 2.835], [1.092, 1.718, 11.091], [9.327, 6.707, 0.415], [9.286, 10.155, 9.599], [1.682, 7.536, 7.981], [9.517, 4.138, 1.216], [2.02, 10.693, 0.603], [7.186, 4.795, 7.034], [0.759, 4.378, 0.021], [5.555, 5.824, 5.329], [6.537, 2.69, 11.348], [4.57, 1.148, 7.406], [1.18, 2.589, 4.501], [0.666, 6.946, 0.724], [4.961, 4.677, 10.556], [5.148, 10.252, 9.121], [6.243, 9.307, 6.891], [5.171, 1.259, 9.777], [3.233, 5.8, 8.926], [0.137, 3.229, 9.145], [2.903, 0.488, 9.723], [4.32, 7.953, 7.897], [8.118, 9.185, 2.803], [7.121, 5.191, 0.566], [10.083, 10.898, 3.324], [11.298, 2.438, 2.304], [1.973, 0.455, 5.736], [2.757, 2.853, 6.557], [9.899, 1.18, 8.668], [0.349, 5.072, 2.457], [10.205, 8.287, 4.033], [10.408, 8.908, 1.521], [11.131, 9.329, 7.973], [5.349, 3.166, 5.827], [5.0, 4.083, 1.754], [8.699, 8.649, 6.237], [2.586, 3.093, 2.347]], "Si": [[3.852, 4.413, 9.414], [0.698, 8.386, 7.044], [10.832, 9.672, 9.504], [3.523, 4.412, 2.366], [10.646, 7.719, 0.496], [4.133, 9.217, 3.862], [6.587, 1.969, 9.837], [4.154, 0.148, 8.702], [2.835, 11.037, 1.968], [1.432, 2.139, 2.973], [10.615, 3.894, 2.403], [8.132, 4.15, 8.183], [9.745, 9.408, 2.937], [7.063, 10.274, 3.399], [4.048, 6.21, 4.888], [6.318, 4.466, 5.732], [3.146, 6.892, 7.745], [1.548, 1.973, 5.943], [1.191, 5.484, 1.112], [7.637, 9.894, 6.393], [8.704, 0.126, 8.885], [8.568, 5.47, 1.184], [1.167, 3.171, 10.385], [1.675, 0.238, 10.692], [9.71, 7.656, 5.419], [10.598, 2.494, 8.028], [8.639, 5.082, 4.116], [5.886, 4.153, 0.39], [4.311, 2.668, 6.988], [5.589, 8.872, 8.351], [2.668, 10.44, 6.204]]}}, "structure_relaxed_by_dft": {"cubic_cell_side_angstrom": 11.29, "positions_angstrom": {"Ca": [[8.942, 1.228, 2.082], [5.722, 10.824, 0.277], [8.478, 7.228, 9.336]], "O": [[7.83, 11.195, 7.294], [10.869, 7.499, 6.474], [7.109, 11.267, 2.157], [9.373, 3.471, 7.479], [10.602, 8.267, 10.186], [7.386, 4.302, 4.496], [3.098, 6.161, 6.31], [5.542, 9.293, 3.068], [0.214, 2.048, 6.789], [3.515, 4.959, 3.907], [8.897, 6.414, 5.245], [3.945, 10.061, 5.028], [4.18, 0.239, 1.521], [2.853, 5.484, 1.392], [6.594, 8.157, 9.434], [9.887, 4.203, 3.98], [8.463, 6.016, 2.735], [3.9, 7.537, 4.163], [7.124, 10.516, 4.82], [4.615, 3.733, 8.14], [0.158, 10.871, 10.161], [2.924, 9.465, 2.687], [7.144, 2.791, 8.732], [1.679, 9.117, 5.924], [2.727, 3.301, 9.902], [7.561, 0.612, 9.985], [8.403, 5.105, 9.343], [3.292, 10.374, 7.589], [1.792, 0.58, 2.734], [1.121, 1.717, 11.172], [9.386, 6.56, 0.334], [9.119, 10.012, 9.248], [1.675, 7.514, 8.037], [9.429, 4.051, 1.391], [1.978, 10.512, 0.524], [7.135, 4.755, 7.051], [0.818, 4.376, 0.005], [5.487, 5.817, 5.378], [6.59, 2.67, 0.081], [4.601, 1.147, 7.429], [1.278, 2.561, 4.476], [0.797, 6.95, 0.542], [4.954, 4.591, 10.561], [5.014, 10.16, 9.272], [6.137, 9.252, 6.999], [5.063, 1.23, 9.833], [3.133, 5.697, 8.995], [0.142, 3.112, 9.152], [2.692, 0.433, 9.53], [4.331, 7.792, 8.034], [8.11, 8.971, 2.896], [7.094, 5.18, 0.666], [9.958, 10.907, 2.922], [11.222, 2.505, 2.36], [1.988, 0.417, 5.732], [2.778, 2.81, 6.568], [9.761, 1.163, 8.58], [0.411, 5.176, 2.398], [10.285, 8.483, 4.15], [10.367, 8.717, 1.523], [0.063, 9.552, 7.951], [5.363, 3.146, 5.783], [5.023, 4.044, 1.85], [8.616, 8.842, 6.252], [2.581, 3.071, 2.287]], "Si": [[3.853, 4.333, 9.413], [0.781, 8.413, 7.055], [10.706, 9.702, 9.4], [3.529, 4.378, 2.4], [10.645, 7.638, 0.404], [4.081, 9.084, 3.746], [6.511, 1.907, 9.903], [4.086, 0.143, 8.676], [2.796, 10.884, 1.885], [1.451, 2.113, 2.945], [10.615, 4.0, 2.552], [8.035, 4.079, 8.217], [9.711, 9.347, 2.885], [6.96, 10.078, 3.24], [3.969, 6.139, 4.938], [6.312, 4.47, 5.708], [3.106, 6.798, 7.819], [1.569, 1.946, 5.931], [1.281, 5.508, 1.052], [7.405, 9.953, 6.311], [8.527, 0.15, 8.727], [8.563, 5.454, 1.221], [1.201, 3.12, 10.361], [1.564, 0.232, 10.644], [9.64, 7.84, 5.476], [10.524, 2.467, 7.984], [8.646, 5.256, 4.163], [5.892, 4.11, 0.478], [4.344, 2.66, 6.963], [5.527, 8.8, 8.46], [2.759, 10.341, 6.095]]}}, "run_times": ["melt and quench on the learned potential PET-MAD-S 1.6 (with VASP's single points, to correct its pressure), 6 runs (99 to 100 atoms): 4,187 to 6,461 s each on 4 vCPUs (AMD EPYC).", "r²SCAN+rVV10 relaxation in VASP, 6 runs (99 to 100 atoms): 210 to 3,032 s each on 16 vCPUs (AMD EPYC, Intel Xeon).", "r²SCAN response to a field in VASP, 4 runs (99 to 100 atoms): 1,229 to 2,000 s each on 16 vCPUs (AMD EPYC).", "r²SCAN+rVV10 force constants in VASP, 4 runs (99 to 100 atoms): 457 to 824 s each on 16 vCPUs (AMD EPYC, Intel Xeon).", "r²SCAN+rVV10 elastic constants in VASP, 6 runs (99 to 100 atoms): 604 to 883 s each on 16 vCPUs (AMD EPYC, Intel Xeon).", "HSE06 levels in VASP, 4 runs (99 to 100 atoms): 126 to 223 s each on 16 vCPUs (AMD EPYC).", "r²SCAN optical spectrum in VASP, 4 runs (99 to 100 atoms): 479 to 853 s each on 16 vCPUs (AMD EPYC, Intel Xeon).", "r²SCAN response to a field in VASP (again, by damped steps, as the Born charges had missed their sum rule), 2 runs (99 to 100 atoms): 2,110 to 2,355 s each on 16 vCPUs (AMD EPYC)."]}